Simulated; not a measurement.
{"formula": "NaVS2", "space_group": "R-3m", "property": "magnetic moments under pressure", "method": {"name": "r²SCAN, from cells of slightly less and more volume with the shape and atoms relaxed, at 0 K", "program": "dft", "known_error": "In our tests of r²SCAN on three strongly magnetic metals, the net moment's fall with pressure was within 12% of the measured one in two of them, but three times too small in YFe₂, and in 29 crystals whose d ln m/d ln V was 1 or more, another meta-GGA found no magnetic order in half, and typically differed by a factor of two in the rest."}, "notes": ["The remaining notes are on the crystal's structure and ground state.", "Without a U, r²SCAN can turn an insulating sulfide or selenide with moments into a metal, as r²SCAN did GaV₄S₈ in our tests, though most such metals had no gap in HSE06 either.", "r²SCAN can give a metal moments that are too large, or that the real one lacks, and can choose the wrong order."], "caution": "Some of these results are doubtful; see the notes after them.", "structure": {"cell": {"a": 3.577, "c": 19.586}, "sites": [["Na", "3a", 0, 0, 0], ["V", "3b", 0, 0, 0.5], ["S", "6c", 0, 0, 0.2355]], "relaxed_in": "r²SCAN", "starting_structure": "a calculated one from the Materials Project"}, "values": {"log_moment_slope_with_log_volume": null, "hydrostatic_bulk_modulus_GPa": null}, "ground_state": {"method": "r²SCAN", "program": "dft", "energy_above_hull_meV_per_atom": 0, "magnetic_order": "ferromagnetic", "kind_of_order_is_decided_in_this_method": false}, "notes_on_the_results": {"notes": ["Under pressure the cell's shape doesn't follow smoothly, so the numbers that follow may be far off, and don't count as results. With 2% less and more volume (steps of 0.02 in ln V), and the shape and atoms relaxed, in the same magnetic order, the pressure changes by +2.62 and −2.49 GPa, which is a bulk modulus of 128 GPa. Each 1% of volume changes a by −0.08% and c by 1.16%. The integral of the spin density's size, which is 0.58 μB per atom, changes by −0.03% when squeezed and by +0.06% when stretched, so d ln m/d ln V is 0.02. The net moment doesn't change.", "Its elastic constants didn't settle whether the structure is mechanically stable, and these results are for it with its symmetry kept.", "The remaining notes are on the crystal's structure and ground state.", "The magnetic order is undecided, since the lowest states are too close to rank with confidence.", "A distortion to a lower symmetry strains the crystal by up to 1.5%, which is averaged out in the structure that is given."]}, "run_times": {"this_property": ["r²SCAN relaxation in a fixed cell, 9 runs (16 atoms, 324 k-points, spin-polarised): from 36 s (2 steps) to 70 s (3 steps) on 16 vCPUs (AMD EPYC), summing to 7.7 min."]}}